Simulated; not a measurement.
{"formula": "Rb2CrF5", "space_group": "Pnma", "property": "surface energy and band edges", "of": {"face": "(0 0 1)", "termination": "Rb, with F at 0.40 Å beneath it as cut"}, "method": {"name": "r²SCAN+U (U = 1 eV on Cr) on a slab, with HSE06 for the band edges that are marked so", "program": "dft", "known_error": "Magnets with a gap are untested, and on ten faces of other crystals ionisation energies were on average 0.8 eV too low in r²SCAN and 0.4 eV off in HSE06, and up to 1.7 and 1.1 too low. No slab in those tests had a U."}, "notes": ["The slab was started in the crystal's magnetic order, and no other was tried at the face.", "The moments are sizes, for each element's outermost atoms, however deep those lie. Each is within a sphere whose radius is about 0.4 of its atom's shortest bond, so a change in that bond at the face changes the value by that alone.", "The cut breaks 18.6 Rb–F (2.83 to 2.89 Å) bonds per nm², for the two new faces together.", "With a U, the d or f electrons at a face may have several states, and no other was sought.", "The slab is bare and stoichiometric. A learned potential (PET-OMat) chose its cut and starting positions, from which r²SCAN+U relaxed it, with its middle held. A reconstruction may have been missed.", "The remaining notes are on the crystal's structure and ground state.", "In our tests on five chlorides and bromides, the gap in r²SCAN with a U was up to 1.5 eV too narrow. We have tested no fluoride, whose gap may be several eV too narrow.", "r²SCAN+U can choose the wrong magnetic order, or give one to a crystal that really has none."], "values": {"surface_energy_J_per_m2": 0.21, "ionisation_energy_eV": 4.9, "electron_affinity_eV": 0.93, "ionisation_energy_hse06_eV": 6.08, "electron_affinity_hse06_eV": 0.32, "gap_at_face_eV": 3.97, "tensile_surface_stress_averaged_over_directions_N_per_m": 0.1, "outer_atoms_move_out_from_slab_middle_A": {"Rb": -0.13}, "moment_within_spheres_of_topmost_atoms_μB": {"Cr": 2.36}, "their_moment_within_spheres_in_the_crystal_μB": {"Cr": 2.37}}, "structure": {"cell": {"a": 7.483, "b": 5.75, "c": 11.996}, "sites": [["Rb", "4c", 0.0103, 0.25, 0.2243], ["Rb", "4c", 0.352, 0.25, 0.9162], ["Cr", "4c", 0.3424, 0.25, 0.5618], ["F", "4a", 0, 0, 0], ["F", "4c", 0.2126, 0.25, 0.4235], ["F", "4c", 0.4863, 0.25, 0.6905], ["F", "8d", 0.1955, 0.0137, 0.6181]], "relaxed_in": "r²SCAN+U (U = 1 eV on Cr)", "starting_structure": "a measured one from the Crystallography Open Database", "slab": {"atoms": 64, "thickness_A": 24.0, "surface_cell": {"a": 5.75, "b": 7.48, "gamma": 90.0}}}, "ground_state": {"method": "r²SCAN+U", "program": "dft", "energy_above_hull_meV_per_atom": 0, "magnetic_order": "antiferromagnetic"}, "run_times": {"this_property": ["The learned potential PET-OMat, first guess at the structure, which DFT may not use (32 atoms): 9 s on 4 vCPUs (Intel Xeon).", "The learned potential PET-OMat, screening and relaxations of candidate slabs, 4 runs: from 82 s (at most 96 atoms, 1 face) to 6.8 min (at most 96 atoms, 12 faces) on 16 vCPUs (Intel Xeon), summing to 13 min.", "r²SCAN+U relaxation in a fixed cell, 6 runs (spin-polarised, cell with vacuum): from 33 s (32 atoms, 9 k-points, 4 steps) to 3.0 min (96 atoms, 6 k-points, 6 steps) on 16 vCPUs (AMD EPYC), summing to 11 min.", "r²SCAN+U single point, 11 runs (spin-polarised): from 20 s (32 atoms, 36 k-points) to 1.9 min (96 atoms, 8 k-points, cell with vacuum) on 16 vCPUs (AMD EPYC), summing to 11 min.", "r²SCAN+U single point (32 atoms, 6 k-points, spin-polarised, cell with vacuum): 59 s on 4 vCPUs (AMD EPYC).", "r²SCAN+U single point with band energies, 3 runs (spin-polarised, cell with vacuum): from 2.1 min (64 atoms, 12 k-points, bands at 22 k-points) to 5.0 min (96 atoms, 8 k-points, bands at 18 k-points) on 16 vCPUs (AMD EPYC), summing to 11 min.", "r²SCAN+U single point with band energies (32 atoms, 18 k-points, bands at 1 k-point, spin-polarised): 44 s on 4 vCPUs (AMD EPYC).", "HSE06 single point with band energies (32 atoms, 18 k-points, bands at 4 k-points, spin-polarised): 2.2 min on 16 vCPUs (AMD EPYC).", "HSE06 single point, 3 runs (spin-polarised, cell with vacuum): from 1.8 min (32 atoms, 6 k-points) to 5.4 min (64 atoms, 6 k-points) on 16 vCPUs (AMD EPYC), summing to 11 min.", "Together these used 16 vCPU-hours.", "These runs were for 3 cuts of its faces together."]}}